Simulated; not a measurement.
{"formula": "Ca4PdCu3", "space_group": "Pmm2", "property": "plasma frequency and Fermi velocity", "method": {"name": "r²SCAN", "program": "The DFT code and BoltzTraP2 26.3.1", "known_error": "In our tests on 28 metals, its plasma frequencies missed the measured ones by 13% in the median and were mostly too high, most of all in the magnets Fe and FeSn, at 1.7 and 2.6 times the measured."}, "notes": ["BoltzTraP2 interpolated the bands from 9108 irreducible k-points. The sums over the Fermi surface are at 300 K, without spin–orbit coupling. The plasma frequency is Drude's, unscreened. All electrons are taken to have one mean free path λ, which isn't calculated. Correlations that make electrons heavier are left out."], "structure": {"cell": {"a": 4.134, "b": 4.232, "c": 10.783}, "sites": [["Ca", "1a", 0, 0, 0], ["Ca", "1b", 0, 0.5, 0.2868], ["Ca", "1c", 0.5, 0, 0.5069], ["Ca", "1d", 0.5, 0.5, 0.7857], ["Pd", "1a", 0, 0, 0.7119], ["Cu", "1b", 0, 0.5, 0.5785], ["Cu", "1c", 0.5, 0, 0.2007], ["Cu", "1d", 0.5, 0.5, 0.0883]], "relaxed_in": "r²SCAN", "starting_structure": "a calculated one from the Alexandria database"}, "values": {"plasma_frequency_eV": 4.09, "rms_fermi_velocity_1e5_m_per_s": 6.09, "resistivity_times_mean_free_path_1e-16_ohm_m2": 18.9, "lowest_plasma_frequency_eV": 2.94, "highest_plasma_frequency_eV": 5.18, "resistivity_times_mean_free_path_along_best_axis_1e-16_ohm_m2": 12.2, "resistivity_times_mean_free_path_along_worst_axis_1e-16_ohm_m2": 34.4}, "ground_state": {"method": "r²SCAN", "program": "dft", "energy_above_hull_meV_per_atom": 8, "magnetic_order": "none"}, "notes_on_the_results": {"notes": ["The plasma frequency is 5.18 eV along b, 3.85 along a and 2.94 along c, with a root mean square of 4.09. On their own k-mesh, these sums have 0.41 states per eV and atom at the Fermi level.", "The resistivity times λ is 12.2 × 10⁻¹⁶ Ω m² along b, 21.1 along a and 34.4 along c, with a harmonic mean of 18.9."]}, "run_times": {"this_property": ["r²SCAN single point with band energies (8 atoms, 240 k-points, bands at 82 k-points): 38 s on 4 vCPUs (AMD EPYC).", "r²SCAN single point with band energies, 18 runs (8 atoms, 240 k-points): from 15 s (bands at 203 k-points) to 54 s (bands at 1,301 k-points) on 16 vCPUs (AMD EPYC), summing to 11 min.", "BoltzTraP2, band interpolation and Boltzmann transport, 4 runs (8 atoms, 5 bands): from 5 s (82 irreducible k-points) to 16 s (1,296 irreducible k-points) on 4 vCPUs (AMD EPYC), summing to 37 s.", "BoltzTraP2, band interpolation and Boltzmann transport, 2 runs (8 atoms, 5 bands): 45 s (3,328 irreducible k-points) and 7.1 min (9,108 irreducible k-points) on 32 vCPUs.", "Together these used 7.2 vCPU-hours."]}}